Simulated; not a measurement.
{"material": "amorphous SiO₂/largely crystalline HfO₂ with an oxide layer of 75% Lu and 25% W", "family": "dipole layers between amorphous silica and largely crystalline hafnia", "design": {"dopant": "W", "codopant": "Lu", "share": 75}, "added_cations_1e14_per_cm2": {"Lu": 5.44, "W": 1.81}, "method": "Learned potentials made this structure. NEP89 quenched the two films, and PET-MAD relaxed them, and then, with every mass set to 25 u, melted the middle of the stack at 5000 K, held it at 3200 K for 4.5 ps, cooled it to 1400 K in 9 ps and then to 100 K, and relaxed it. r²SCAN at 500 eV (PAW, Γ point, dipole correction) then relaxed it for up to 12 steps, towards 0.12 eV/Å. Atoms tagged 0 stayed where the potentials put them, and those tagged 2 moved as one body. The undoped stacks' and crystalline oxides' values were calculated beforehand in the DFT code, with the same PAW files. A threshold shift is the vacuum step of a blank, which is the same stack with a layer of HfO₂, less this stack's.", "check_against_measurements": "This method missed its check: for six elements, differences between mean shifts were 0.32 V off, where 0.25 was allowed and predicting no change gives 0.44. That supports a large change's direction, and not its size. The other quantities are unchecked. No measured shift was compared for Lu. No measured shift was compared for W.", "limits": "There is no silicon channel, gate metal or fixed charge, and the layer was put at the interface by hand. The potentials have no explicit long-range electrostatics. PET-MAD's energies favour large dipoles more than r²SCAN's do, so it probably exaggerates differences between layers. The slab's free faces can set its gap. The melt's height is fixed by an assumed volume for each oxide, which the added thickness mostly repeats.", "note": "This is one small glass. Its step scatters from glass to glass by 0.6 to 1.2 V, depending on the layer, so only the mean of many is a prediction. A state's shares are as the DFT code divides it among the atoms, and another division would give other shares.", "zero_of_the_shifts": "The blank only adds HfO₂ to HfO₂, which should shift nothing, yet its vacuum step lies 0.26 ± 0.05 V from that of the stack with no layer, for an unknown cause. So the zero of these shifts is unsure by about that much, and those from the blank were mostly more negative than the measured ones. This layer's mean shift is negative from the blank and positive from the stack with no layer, so the calculation doesn't show which way it moves a threshold.", "threshold_shift_of_all_cells_V": {"mean": -0.104, "standard_error": 0.07, "cells": 127, "mean_from_the_stack_with_no_layer": 0.164}, "r2SCAN": {"vacuum_step_hafnia_less_silica_eV": -0.451, "slab_gap_eV": 2.615, "highest_filled_state_shares": {"O": 0.88, "Si": 0.01, "Hf": 0.02, "Lu": 0.09, "W": 0.0}, "lowest_empty_state_shares": {"O": 0.48, "Si": 0.52, "Hf": 0.0, "Lu": 0.0, "W": 0.0}, "threshold_shift_V": -0.72, "largest_force_left_eV_per_angstrom": 0.279, "dopants": {"Lu": {"effective_coordination_number": 5.18, "oxygen_bond_angstrom": 2.209, "share_of_its_oxygens_on_Si": 0.23, "share_of_its_oxygens_on_Hf": 0.55}, "W": {"effective_coordination_number": 4.51, "oxygen_bond_angstrom": 1.835, "share_of_its_oxygens_on_Si": 0.0, "share_of_its_oxygens_on_Hf": 0.5}}, "Si_O_Si_bridges": 44, "oxygens_on_one_Si": 7, "O_O_bonds": 0}, "structure_from_the_learned_potentials": {"cell_angstrom": [10.5, 10.5, 29.0], "elements": "O O O O O Si Si O O O O O O O Si O O Si O O O Si Si Si Si O O Si O O O Si O Si O O O O O O O Si O O O Si O Si O O Si Si O O Si O Si O O Si Si O O O Si O Si O O Si O Si Hf Hf Hf Hf Hf O O O O Hf O O Hf O Hf Hf Hf O O O O Hf O Hf O O O O O O O O O O O O O O O Hf Hf O Hf O Hf O O O Hf O Hf O O O O Hf O Hf O Hf Hf Hf O O O O O O O O O Hf O Lu O O Lu W O O W O O O Lu Lu Lu O Lu O O O O O O", "tags": "11101111001111100001111010001011000001101101100001000001001011000110000121212121212221212211122211122221221121121221221211112211111121221221221111111111111111111111111", "positions_angstrom": [[3.227, 9.363, 12.237], [2.439, 7.764, 10.358], [2.107, 4.616, 9.788], [6.349, 4.383, 5.511], [7.075, 9.112, 8.798], [3.377, 7.821, 11.749], [1.739, 4.348, 11.375], [4.847, 7.571, 11.151], [3.03, 7.819, 5.863], [0.044, 4.913, 8.241], [7.182, 3.812, 14.33], [7.062, 0.317, 10.76], [7.391, 8.143, 11.18], [9.025, 4.742, 12.035], [2.261, 0.015, 11.677], [4.617, 9.996, 6.032], [5.6, 1.878, 5.517], [1.66, 4.864, 8.298], [2.139, 3.711, 7.265], [3.072, 7.026, 13.096], [4.647, 4.479, 14.369], [6.912, 1.914, 11.071], [2.501, 8.92, 9.233], [7.954, 4.515, 5.775], [6.292, 6.923, 10.858], [3.749, 8.804, 8.212], [10.024, 2.492, 7.197], [2.183, 3.877, 5.644], [6.641, 2.686, 9.662], [4.959, 3.397, 7.59], [0.744, 10.388, 12.209], [9.448, 3.439, 11.262], [3.728, 3.622, 5.215], [8.817, 10.15, 5.911], [9.662, 0.844, 5.18], [1.021, 2.878, 5.049], [1.15, 9.013, 8.21], [5.558, 2.226, 11.939], [6.414, 6.641, 9.231], [2.187, 6.271, 7.702], [0.56, 3.162, 11.424], [4.008, 2.459, 11.426], [5.723, 0.973, 7.99], [9.395, 9.503, 10.032], [2.244, 10.323, 10.026], [6.803, 7.678, 8.062], [1.872, 5.429, 5.236], [10.202, 9.527, 8.694], [5.679, 7.827, 6.893], [3.01, 1.361, 12.05], [5.149, 3.364, 5.963], [10.038, 2.383, 5.569], [9.385, 9.998, 7.412], [8.171, 4.303, 7.391], [5.798, 0.552, 6.408], [4.093, 2.244, 9.796], [9.48, 3.697, 8.139], [8.848, 3.365, 5.029], [10.277, 1.272, 14.323], [4.233, 8.568, 6.698], [7.673, 9.436, 10.273], [9.212, 3.227, 9.642], [7.244, 10.468, 6.028], [8.555, 5.945, 5.259], [9.135, 7.288, 5.978], [3.237, 3.815, 11.842], [5.332, 2.351, 8.762], [8.223, 7.359, 7.337], [0.26, 7.228, 6.156], [1.817, 6.752, 6.191], [8.934, 8.699, 5.176], [10.187, 10.375, 13.472], [1.097, 1.313, 23.535], [5.186, 4.647, 19.824], [3.692, 3.063, 22.45], [10.387, 8.458, 19.648], [8.94, 6.563, 22.427], [3.877, 3.077, 20.319], [2.575, 4.812, 22.154], [6.471, 7.088, 14.095], [7.82, 4.814, 22.142], [2.629, 3.03, 18.194], [5.062, 3.067, 23.923], [7.504, 10.057, 23.96], [6.356, 1.311, 23.546], [9.118, 10.036, 20.349], [3.692, 6.565, 22.447], [7.882, 3.182, 18.177], [8.938, 10.063, 22.426], [2.249, 3.06, 23.971], [8.887, 1.354, 18.36], [2.663, 6.721, 15.93], [5.222, 6.3, 16.743], [6.357, 4.813, 23.543], [10.307, 3.062, 23.902], [1.101, 4.81, 23.537], [7.142, 8.279, 16.532], [10.484, 9.166, 14.538], [3.541, 1.211, 18.472], [5.102, 1.319, 21.965], [5.102, 8.313, 21.963], [7.506, 6.563, 23.958], [2.247, 6.563, 23.964], [3.901, 9.97, 20.371], [7.821, 8.312, 22.139], [10.349, 1.316, 21.945], [3.872, 4.706, 18.315], [9.119, 3.153, 20.306], [10.35, 8.317, 21.947], [3.775, 2.875, 16.339], [6.183, 10.287, 19.265], [6.358, 8.31, 23.542], [10.498, 4.014, 16.523], [7.505, 3.064, 23.96], [1.101, 8.314, 23.534], [4.368, 6.545, 20.229], [3.69, 10.066, 22.446], [5.061, 10.066, 23.918], [0.508, 4.94, 14.976], [2.246, 10.063, 23.967], [2.626, 9.784, 18.422], [9.714, 6.567, 20.176], [5.004, 1.278, 19.87], [9.371, 4.526, 18.188], [10.308, 6.564, 23.901], [5.061, 6.564, 23.923], [1.374, 4.997, 18.142], [2.947, 6.534, 17.803], [9.159, 6.859, 13.831], [7.692, 5.508, 13.392], [5.767, 1.58, 14.709], [0.005, 4.692, 19.79], [8.938, 3.064, 22.427], [10.219, 1.311, 19.877], [2.574, 1.315, 22.152], [10.349, 4.811, 21.949], [9.718, 9.002, 17.892], [2.576, 8.316, 22.153], [5.1, 4.818, 21.964], [1.679, 7.826, 18.854], [10.305, 10.069, 23.9], [7.82, 1.312, 22.148], [1.133, 2.859, 19.678], [5.262, 8.426, 19.83], [1.848, 10.08, 16.751], [7.816, 9.848, 17.899], [6.969, 7.757, 18.963], [6.548, 5.639, 11.721], [8.082, 1.782, 14.503], [5.295, 3.139, 15.408], [6.351, 3.281, 16.874], [8.257, 0.073, 15.898], [6.873, 6.632, 17.357], [8.309, 2.309, 11.829], [1.07, 10.328, 19.599], [8.905, 2.85, 16.259], [0.821, 6.629, 13.906], [8.125, 8.581, 14.547], [4.457, 6.515, 14.632], [8.595, 10.221, 13.113], [10.478, 0.388, 16.328], [1.105, 2.413, 16.988], [6.816, 5.198, 18.748], [6.332, 2.774, 19.531], [4.109, 8.333, 18.183], [1.21, 5.628, 12.112], [8.068, 5.802, 16.408]]}, "structure_after_r2SCAN": {"cell_angstrom": [10.5, 10.5, 29.0], "elements": "O O O O O Si Si O O O O O O O Si O O Si O O O Si Si Si Si O O Si O O O Si O Si O O O O O O O Si O O O Si O Si O O Si Si O O Si O Si O O Si Si O O O Si O Si O O Si O Si Hf Hf Hf Hf Hf O O O O Hf O O Hf O Hf Hf Hf O O O O Hf O Hf O O O O O O O O O O O O O O O Hf Hf O Hf O Hf O O O Hf O Hf O O O O Hf O Hf O Hf Hf Hf O O O O O O O O O Hf O Lu O O Lu W O O W O O O Lu Lu Lu O Lu O O O O O O", "tags": "11101111001111100001111010001011000001101101100001000001001011000110000121212121212221212211122211122221221121121221221211112211111121221221221111111111111111111111111", "positions_angstrom": [[3.547, 9.382, 12.116], [2.461, 7.819, 10.397], [2.166, 4.566, 9.754], [6.349, 4.383, 5.511], [7.028, 9.106, 8.822], [3.528, 7.813, 11.709], [1.816, 4.334, 11.341], [4.906, 7.457, 10.985], [3.03, 7.819, 5.863], [0.044, 4.913, 8.241], [7.823, 3.643, 14.343], [7.078, 0.278, 10.846], [7.438, 8.09, 11.173], [9.094, 4.756, 11.842], [2.521, 0.001, 11.58], [4.617, 9.996, 6.032], [5.6, 1.878, 5.517], [1.66, 4.864, 8.298], [2.139, 3.711, 7.265], [3.308, 7.025, 13.087], [5.366, 4.351, 14.283], [6.998, 1.897, 11.091], [2.522, 8.937, 9.23], [7.954, 4.515, 5.775], [6.38, 6.841, 10.822], [3.749, 8.804, 8.212], [10.024, 2.492, 7.197], [2.183, 3.877, 5.644], [6.732, 2.623, 9.643], [4.959, 3.397, 7.59], [1.001, 10.221, 12.019], [9.538, 3.391, 11.209], [3.728, 3.622, 5.215], [8.817, 10.15, 5.911], [9.662, 0.844, 5.18], [1.021, 2.878, 5.049], [1.15, 9.013, 8.21], [5.661, 2.31, 11.937], [6.523, 6.572, 9.196], [2.187, 6.271, 7.702], [0.647, 3.143, 11.429], [4.11, 2.509, 11.445], [5.723, 0.973, 7.99], [9.367, 9.502, 10.011], [2.468, 10.39, 9.933], [6.803, 7.678, 8.062], [1.872, 5.429, 5.236], [10.202, 9.527, 8.694], [5.679, 7.827, 6.893], [3.149, 1.374, 12.059], [5.149, 3.364, 5.963], [10.038, 2.383, 5.569], [9.385, 9.998, 7.412], [8.171, 4.303, 7.391], [5.798, 0.552, 6.408], [4.167, 2.303, 9.818], [9.48, 3.697, 8.139], [8.848, 3.365, 5.029], [10.886, 0.999, 14.244], [4.233, 8.568, 6.698], [7.668, 9.41, 10.288], [9.298, 3.136, 9.608], [7.244, 10.468, 6.028], [8.555, 5.945, 5.259], [9.135, 7.288, 5.978], [3.309, 3.848, 11.856], [5.385, 2.361, 8.767], [8.223, 7.359, 7.337], [0.26, 7.228, 6.156], [1.817, 6.752, 6.191], [8.934, 8.699, 5.176], [10.604, 10.143, 13.386], [2.034, 0.916, 23.564], [6.041, 4.238, 19.834], [4.628, 2.667, 22.479], [11.254, 8.034, 19.721], [9.876, 6.167, 22.456], [4.798, 2.681, 20.381], [3.512, 4.415, 22.184], [6.792, 7.049, 14.096], [8.757, 4.418, 22.171], [3.459, 2.689, 18.067], [5.999, 2.671, 23.953], [8.441, 9.661, 23.989], [7.293, 0.915, 23.575], [9.984, 9.669, 20.364], [4.629, 6.168, 22.476], [8.694, 2.821, 18.093], [9.874, 9.666, 22.455], [3.185, 2.664, 24.0], [9.865, 0.999, 18.283], [3.49, 6.552, 16.159], [6.043, 5.895, 16.687], [7.294, 4.416, 23.573], [11.243, 2.666, 23.931], [2.038, 4.414, 23.566], [7.902, 7.947, 16.558], [10.925, 8.792, 14.222], [4.384, 0.878, 18.442], [6.038, 0.923, 21.994], [6.039, 7.917, 21.992], [8.442, 6.167, 23.987], [3.184, 6.167, 23.993], [4.757, 9.622, 20.388], [8.758, 7.916, 22.168], [11.286, 0.92, 21.974], [4.698, 4.308, 18.362], [10.028, 2.734, 20.354], [11.286, 7.92, 21.976], [4.613, 2.664, 16.262], [7.058, 9.892, 19.302], [7.295, 7.914, 23.571], [11.289, 4.012, 16.531], [8.442, 2.668, 23.989], [2.037, 7.918, 23.564], [5.196, 6.155, 20.203], [4.627, 9.67, 22.476], [5.998, 9.67, 23.948], [1.232, 5.069, 15.049], [3.183, 9.667, 23.997], [3.394, 9.478, 18.412], [10.584, 6.143, 20.271], [5.85, 0.893, 19.87], [10.156, 4.186, 18.255], [11.244, 6.168, 23.93], [5.998, 6.168, 23.952], [2.179, 4.718, 18.185], [3.832, 6.214, 17.977], [9.376, 6.628, 13.794], [7.877, 5.395, 13.341], [6.384, 1.429, 14.438], [0.853, 4.287, 19.816], [9.875, 2.667, 22.456], [11.094, 0.913, 19.905], [3.51, 0.919, 22.181], [11.286, 4.415, 21.978], [10.436, 8.326, 18.022], [3.513, 7.92, 22.183], [6.036, 4.421, 21.993], [2.558, 7.504, 18.933], [11.242, 9.672, 23.93], [8.757, 0.916, 22.178], [1.988, 2.431, 19.543], [6.1, 8.078, 19.835], [2.397, 9.981, 16.888], [8.712, 9.46, 17.955], [7.738, 7.296, 18.979], [6.602, 5.583, 11.733], [8.718, 1.559, 14.592], [6.085, 2.956, 15.265], [7.251, 2.684, 16.688], [8.974, -0.145, 15.967], [7.665, 6.26, 17.331], [8.433, 2.261, 11.788], [1.943, 9.923, 19.704], [9.838, 2.616, 16.205], [1.034, 6.672, 13.786], [8.505, 8.424, 14.528], [4.831, 6.35, 14.564], [8.984, 10.159, 13.158], [11.19, 0.582, 16.338], [1.962, 2.392, 16.748], [7.602, 4.735, 18.64], [7.198, 2.359, 19.462], [4.943, 8.049, 18.198], [1.303, 5.656, 11.998], [8.881, 5.446, 16.386]]}, "run_times": ["melt and quench of 2 cells with the learned potential PET-MAD, 64 runs (167 atoms): 3,317 to 6,830 s each on 4 vCPUs (AMD EPYC).", "r²SCAN relaxation, 128 runs (167 atoms): 148 to 882 s each on 16 vCPUs (AMD EPYC, Intel Xeon).", "HSE06 single point, 4 runs (167 atoms): 535 to 853 s each on 16 vCPUs (AMD EPYC, Intel Xeon)."]}